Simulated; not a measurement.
{"formula": "Sc2MgZn3", "space_group": "P4/mmm", "property": "orbital make-up of the electronic states", "method": {"name": "r²SCAN, with Löwdin's projections of the states", "program": "our DFT code", "known_error": "In our tests on 61 crystals, our DFT code and VASP agreed within 0.05 eV on a centre and 1 point on a share nine times in ten, but another choice of orbitals often changes a share by 10 to 60% of itself, and typically moves a centre by 0.1 eV, or by 0.3 for an early metal's d and 0.7 for a metal's p."}, "notes": ["Our DFT code projects the states on free atoms' orbitals, made orthogonal by Löwdin's method, and our own script averages over energy, so counts and shares are approximate.", "A shell's centre is the mean energy of the middle 80% of its filled states, over all its element's atoms, and its marks are the means around their 10% and 90% points. Its count includes its share of the bonds, so a formally empty shell has one too.", "In our tests against measurement (in arXiv:1505.05245 and arXiv:2007.11150), r²SCAN put the d states of Zn and Cd 1.6 to 3.2 eV too high.", "Energies are from the Fermi level, and states are counted down to −17 eV. A shell may have gaps between its marks, so its centre is a mean and needn't be a level. Weight in a distant band can pull a mark far out, and the centre too.", "Densities of states are of both spins, and are converged to about 5%, except beside narrow peaks and in dips. Those at the Fermi level are averaged over about 0.1 eV, so beside a steep edge they take in its tail.", "The rest of the states lies in shells that aren't named, such as most elements' outer s, or in no orbital, as between the atoms. Most metals' empty p shells aren't projected on, so their neighbours' counts and shares take in part of that weight.", "The d shell of Sc is wide enough to take in part of the neighbours' states, so its weight in the filled states and at the Fermi level can be too high."], "caution": "The crystal's structure or ground state is in some doubt; see the notes after the results.", "structure": {"cell": {"a": 3.302, "c": 9.951}, "sites": [["Sc", "2g", 0, 0, 0.3329], ["Mg", "1a", 0, 0, 0], ["Zn", "1d", 0.5, 0.5, 0.5], ["Zn", "2h", 0.5, 0.5, 0.1664]], "relaxed_in": "r²SCAN", "starting_structure": "a calculated one from the Alexandria database"}, "values": {"filled_shells": {"Sc 3d": {"electrons_per_atom": 2.2, "centre_eV": -1.67, "lower_mark_eV": -4.8, "upper_mark_eV": -0.2}, "Zn 3d": {"electrons_per_atom": 10.0, "centre_eV": -7.44, "lower_mark_eV": -7.6, "upper_mark_eV": -7.2}}, "states_at_the_fermi_level_per_eV_per_atom": 0.53, "mean_states_per_eV_per_atom_in_ranges_from_the_fermi_level": {"−1.5 to 0 eV": 0.53, "−0.3 to 0 eV": 0.5, "0 to 0.3 eV": 0.53, "0 to 1.5 eV": 0.68}, "shares_at_the_fermi_level_percent": {"Sc 3d": 66, "Zn 3d": 1, "the rest": 33}, "states_at_the_fermi_level_per_eV_per_atom_of_its_element": {"Sc 3d": 1.04, "Zn 3d": 0.012}}, "ground_state": {"method": "r²SCAN", "program": "our DFT code", "energy_above_hull_meV_per_atom": 50, "magnetic_order": "none"}, "notes_on_the_results": {"notes": ["Within 1.5 eV of the Fermi level the density of states, per eV and atom and averaged over about 0.1 eV, is highest (0.93) at +0.85 eV. Within 1.5 eV of the Fermi level it is lowest (0.43) at −0.50 eV.", "The remaining notes are on the crystal's structure and ground state.", "Another structure of this formula, one from Alexandria in space group P-3m1, lies 44 meV per atom below the crystal."]}, "run_times": {"this_property": ["Our DFT code, r²SCAN single point with density of states (6 atoms, 484 k-points, 2,800-point k-mesh for the density of states): 37 s on 4 vCPUs (Intel Xeon)."]}}